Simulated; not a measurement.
{"formula": "Ce2PaNp3P6", "space_group": "C2/m", "property": "magnetic ground state among collinear orders", "method": {"name": "r²SCAN", "program": "dft", "known_error": "On compounds of Ce, Yb and the actinides in our tests, it told rightly whether a magnet has a net moment or is an antiferromagnet in 29 of 41, and gave moments to 30 of 43 that have no magnetic order. Its competing phases and elements may have used any of our builds. Put on one zero, their energies agreed within 0.13 meV per atom in nine of ten, but about one magnetic run in fifty ended in another state."}, "notes": ["The moments are spins alone, and a site's is that within a sphere whose radius is about 0.4 of its atom's shortest bond.", "A label such as Np1 counts that element's sites, in the structure's order.", "Few compounds of Pa have been made, so a missing competing phase is likelier than usual.", "r²SCAN leaves the 4f electron of trivalent Ce at the Fermi level, which can make an insulator a metal. A partly filled 4f shell has several states in r²SCAN, and a calculation can end in one that is up to 0.1 eV per atom above the lowest.", "A partly filled 5f shell has several states in r²SCAN, and a calculation can end in one that is up to 0.1 eV per atom above the lowest, with another gap and another ranking of the magnetic orders. In our tests, r²SCAN's volumes for metals with moments on uranium, plutonium or americium ran from 6% too small to 15% too large.", "The moments on neptunium are the spins alone, without the orbital moment, which opposes the spin and is usually as large or larger. The real moments on neptunium, and their order, may be quite different, and in many such metals they vanish.", "r²SCAN can give a metal moments that are too large, or that the real one lacks, and can choose the wrong order.", "The moment on Ce is the spin alone, without the orbital moment, which opposes the spin and is usually larger."], "caution": "Some of these results are doubtful; see the notes after them.", "structure": {"cell": {"a": 7.112, "b": 12.308, "c": 7.064, "beta": 109.55}, "sites": [["Ce", "4g", 0, 0.3343, 0], ["Pa", "2a", 0, 0, 0], ["Np", "2d", 0, 0.5, 0.5], ["Np", "4h", 0, 0.1692, 0.5], ["P", "4i", 0.2381, 0, 0.7501], ["P", "8j", 0.2436, 0.1611, 0.2497]], "relaxed_in": "r²SCAN", "starting_structure": "a calculated one from the Alexandria database"}, "values": {"magnetic_order": "ferrimagnetic", "kind_of_order_is_decided_in_this_method": false, "net_moment_μB_per_formula_unit": 0.03, "magnetisation_T": 0.001, "site_moments_μB": {"Ce": [0.87, -0.87], "Np1": [3.59, -3.59], "Np2": [3.58, -3.58], "P1": [0.05, -0.05], "P2": [0.05, -0.05]}, "spin_polarisation_at_fermi_level_percent": -2, "list_of_orders": [{"order": "spins opposed in none of the Np1–Np2 pairs at 4.08 Å, none of the Np2–Np2 pairs at 4.08 Å, all at 7.04 Å, none of the Ce–Ce pairs at 4.10 Å and half of the Ce–Np2 pairs at 4.07 Å", "energy_meV_per_magnetic_atom": -20}, {"order": "the ground state's order (spins opposed in none of the Np1–Np2 pairs at 4.08 Å, none of the Np2–Np2 pairs at 4.08 Å, all at 7.04 Å, all of the Ce–Ce pairs at 4.10 Å and half of the Ce–Np2 pairs at 4.07 Å)", "energy_meV_per_magnetic_atom": -20}, {"order": "Ce opposed to Np (spins opposed in none of the Np1–Np2 pairs at 4.08 Å, none of the Np2–Np2 pairs at 4.08 Å, none at 7.04 Å, none of the Ce–Ce pairs at 4.10 Å and all of the Ce–Np2 pairs at 4.07 Å)", "energy_meV_per_magnetic_atom": -12.3}, {"order": "spins opposed in all of the Np1–Np2 pairs at 4.08 Å, all of the Np2–Np2 pairs at 4.08 Å, half at 7.04 Å, 1/3 of the Ce–Ce pairs at 4.10 Å and half of the Ce–Np2 pairs at 4.07 Å", "energy_meV_per_magnetic_atom": -11.0}, {"order": "spins opposed in all of the Np1–Np2 pairs at 4.08 Å, none of the Np2–Np2 pairs at 4.08 Å, none at 7.04 Å, none of the Ce–Ce pairs at 4.10 Å and none of the Ce–Np2 pairs at 4.07 Å", "energy_meV_per_magnetic_atom": 0}]}, "ground_state": {"method": "r²SCAN", "program": "dft", "energy_above_hull_meV_per_atom": 2}, "notes_on_the_results": {"notes": ["Another order lies about as low in the rougher runs, and the net moment is small, so the kind of order isn't decided.", "By their coarse meshes of k-points, the list's energies can be several meV off.", "The polarisation is averaged over about 0.1 eV, and is negative since it favours the minority spin.", "Its opposed Ce and Np moments are equal, as in an antiferromagnet, and it counts as ferrimagnetic only because the cell that was calculated lacks the symmetry that relates their sites in the structure that is given. Np spins are parallel out to 4.17 Å, and opposed in all of the Np2–Np2 pairs at 7.06 Å and in all of the Np1–Np1 pairs at 7.06 Å. Ce spins are opposed in all of the Ce–Ce pairs at 4.08 Å and in all at 4.12 Å.", "This is the lowest state found from 30 collinear starts. The list's distances and energies, per Ce or Np atom, are from rougher runs with fewer k-points, on the structure relaxed from parallel spins. With the two compared states relaxed and with the full k-points, this state lies 21 meV per Ce or Np atom below the state that parallel spins led to. Some spins of a parallel start turned over by themselves, so there is no relaxed parallel state to compare with. The list leaves out further states, from −9.1 up.", "In its magnetic order, a distortion shifts atoms by up to 0.02 Å, which is averaged out in the structure that is given.", "Spin–orbit coupling, which is left out, splits the 5f bands of protactinium and neptunium, and DFT can miss strong correlation in them, so the real states at the Fermi level may be quite different.", "A further run with spin–orbit coupling didn't finish."]}}